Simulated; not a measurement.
{"formula": "NdTe2", "space_group": "P4/nmm", "property": "relaxed structure and ground state", "method": {"name": "r²SCAN+rVV10", "program": "our DFT code", "spin_orbit_shift_from": {"band gap": "r²SCAN+SOC in VASP", "formation energy": "r²SCAN+SOC in VASP"}, "in_general": "The crystal is relaxed with density functional theory in our DFT code, a plane-wave PAW code, using r²SCAN+rVV10, with spin. That is r²SCAN, a meta-GGA functional, with the nonlocal rVV10 term for dispersion forces. DFT starts from a learned potential's guess (PET-MAD or PET-OMat) where that lies near the starting structure, and from the starting structure too where the guess goes far. A few collinear magnetic orders are tried wherever a moment survives, and the relaxation keeps the starting symmetry unless such an order lowers it. All this is at 0 K, for perfectly ordered crystals, without zero-point energy, spin–orbit coupling or a Hubbard U.", "caveats": ["Holding 4f in the core leaves false steps in formation energy. Beyond La's own error against measurement, our sesquioxides in plain r²SCAN are bound too weakly by 0.4 eV for each Pr, 0.25 for Nd and 0.1 for Sm, and too strongly by up to 0.1 for Tb to Er and 0.2 for Tm.", "The steps are smaller in alloys. The energy above competing phases mostly cancels these steps. A frozen 4f shell overstates the lanthanides' contraction. In our r²SCAN tests against measured cells, insulators' volumes were typically 2% too large with Pr or Nd and 1 to 2% too small with Dy to Tm, against 0.5% too large with Y, La or Lu.", "Our PAW files hold the 4f electrons of Nd in the core, as those of a trivalent ion, so its 4f moments and levels are left out unless a method treats that shell by name."]}, "notes": ["Nd is calculated as trivalent, with its 4f electrons held in the core, so their moment and levels are left out. Its PAW file is pslibrary's, regenerated by Quantum ESPRESSO 7.5's atomic code with an added f projector that was set by agreement with VASP.", "Holding 4f in the core leaves false steps in formation energy. Beyond La's own error against measurement, our sesquioxides in plain r²SCAN are bound too weakly by 0.4 eV for each Pr, 0.25 for Nd and 0.1 for Sm, and too strongly by up to 0.1 for Tb to Er and 0.2 for Tm. Gd's and Lu's, with 4f in the valence, are 0.15 and 0.2 too weak on that scale. The steps are smaller in alloys. The energy above competing phases mostly cancels these steps. A frozen 4f shell overstates the lanthanides' contraction. In our r²SCAN tests against measured cells, insulators' volumes were typically 2% too large with Pr or Nd and 1 to 2% too small with Dy to Tm, against 0.5% too large with Y, La or Lu."], "values": {"volume_Å3_per_atom": 30.64, "density_g_per_cm3": 7.22, "formation_energy_eV_per_atom": -1.494, "band_gap_eV": 0.0, "formation_energy_with_spin_orbit_eV_per_atom": -1.48, "band_gap_with_spin_orbit_eV": 0.0, "magnetic_order_without_4f_moments": "none"}, "structure": {"origin_choice": 2, "cell": {"a": 4.498, "c": 9.087}, "sites": [["Nd", "2c", 0.25, 0.25, 0.2711], ["Te", "2a", 0.75, 0.25, 0], ["Te", "2c", 0.25, 0.25, 0.6305]], "relaxed_in": "r²SCAN+rVV10", "starting_structure": "a calculated one from the Materials Project", "before_relaxation": {"space_group": "P4/nmm", "origin_choice": 2, "cell": {"a": 4.514, "c": 9.171}, "sites": [["Nd", "2c", 0.25, 0.25, 0.2721], ["Te", "2a", 0.75, 0.25, 0], ["Te", "2c", 0.25, 0.25, 0.6297]]}}, "notes_on_the_results": {"notes": ["Relaxed NdTe₂: space group P4/nmm, 6 atoms in the primitive cell, 30.64 Å³ per atom, 7.22 g/cm³", "Neighbours: Nd has 9 Te (1 at 3.27, 4 at 3.30 and 4 at 3.34 Å). Te1 has 4 Te at 3.18 Å and 4 Nd at 3.34 Å. Te2 has 5 Nd (1 at 3.27 and 4 at 3.30 Å).", "Formation energy: −1.494 eV per atom, from double hcp Nd (space group P6_3/mmc) and trigonal Te (space group P3_121).", "Magnetism: no moments. No lower state came from starting with parallel spins. Nd's 4f moment is left out, since its 4f electrons are held in the core.", "Band gap (r²SCAN+rVV10): none, so it is a metal. The density of states at the Fermi level, averaged over about 0.1 eV, is 0.18 per eV per atom.", "In VASP's r²SCAN it is a metal with spin–orbit coupling and without it. The coupling raises the density of states at the Fermi level by 0.01 per eV per atom, which would take the value in our DFT code's r²SCAN+rVV10 to 0.19.", "In VASP's r²SCAN the coupling raises the formation energy by 0.014 eV per atom, which would take the value in our DFT code's r²SCAN+rVV10 to −1.480."]}, "run_times": {"this_calculation": ["The learned potential PET-OMat, first guess at the structure, which DFT may not use (6 atoms): 10 s on 4 vCPUs (AMD EPYC).", "Our DFT code, r²SCAN+rVV10 single point, 5 runs (6 atoms): from 6 s (192 k-points, light settings) to 10 s (486 k-points) on 4 vCPUs (AMD EPYC), summing to 39 s.", "Our DFT code, r²SCAN+rVV10 relaxation (6 atoms, 196 k-points, 5 steps): 11 s on 4 vCPUs (AMD EPYC).", "Our DFT code, r²SCAN+rVV10 relaxation (6 atoms, 486 k-points, 4 steps): 17 s on 16 vCPUs (Intel Xeon).", "Our DFT code, r²SCAN+rVV10 single point with band energies (6 atoms, 216 k-points, bands at 126 k-points): 7 s on 16 vCPUs (Intel Xeon)."]}}